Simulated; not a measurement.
{"formula": "Y3Zr2N4", "space_group": "P-3m1", "property": "plasma frequency and Fermi velocity", "method": {"name": "r²SCAN+rVV10", "program": "The DFT code and BoltzTraP2 26.3.1", "known_error": "In our tests on 28 metals, its plasma frequencies missed the measured ones by 13% in the median and were mostly too high, most of all in the magnets Fe and FeSn, at 1.7 and 2.6 times the measured."}, "notes": ["BoltzTraP2 interpolated the bands from 182 irreducible k-points. The sums over the Fermi surface are at 300 K, without spin–orbit coupling. The plasma frequency is Drude's, unscreened. All electrons are taken to have one mean free path λ, which isn't calculated. Correlations that make electrons heavier are left out.", "These are the figures of the magnetic order that is given, and can change much with that order."], "caution": "The crystal's structure or ground state is in some doubt; see the notes after the results.", "values": {"plasma_frequency_eV": 3.15, "rms_fermi_velocity_1e5_m_per_s": 5.21, "resistivity_times_mean_free_path_1e-16_ohm_m2": 26.6, "lowest_plasma_frequency_eV": 1.76, "highest_plasma_frequency_eV": 3.65, "resistivity_times_mean_free_path_along_best_axis_1e-16_ohm_m2": 19.8, "resistivity_times_mean_free_path_along_worst_axis_1e-16_ohm_m2": 84.9}, "structure": {"cell": {"a": 3.352, "c": 13.969}, "sites": [["Y", "1a", 0, 0, 0], ["Y", "2d", "1/3", "2/3", 0.386], ["Zr", "2d", "1/3", "2/3", 0.8037], ["N", "2c", 0, 0, 0.2848], ["N", "2d", "1/3", "2/3", 0.1033]], "relaxed_in": "r²SCAN+rVV10", "starting_structure": "a calculated one from the Alexandria database"}, "ground_state": {"method": "r²SCAN+rVV10", "program": "dft", "energy_above_hull_meV_per_atom": 44, "magnetic_order": "antiferromagnetic"}, "notes_on_the_results": {"notes": ["The plasma frequency is 3.65 eV in the ab plane and 1.76 along c, with a root mean square of 3.15. On their own k-mesh, these sums have 0.21 states per eV and atom at the Fermi level.", "The resistivity times λ is 19.8 × 10⁻¹⁶ Ω m² in the ab plane and 84.9 along c, with a harmonic mean of 26.6.", "The remaining notes are on the crystal's structure and ground state.", "Only some starts reach its moments, and DFT often gives such a metal moments that the real one lacks, so this one's may not be real."]}, "run_times": {"this_property": ["r²SCAN+rVV10 single point with band energies, 3 runs (9 atoms, 900 k-points, spin-polarised): from 28 s (bands at 182 k-points) to 34 s (bands at 88 k-points) on 16 vCPUs (AMD EPYC), summing to 92 s.", "BoltzTraP2, band interpolation and Boltzmann transport, 2 runs (9 atoms, 6 bands): 5 s (88 irreducible k-points) and 5 s (182 irreducible k-points) on 4 vCPUs (AMD EPYC).", "Together these used 25 vCPU-minutes."]}}